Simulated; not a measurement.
{"formula": "LiLa4AgO8", "space_group": "Cmmm", "property": "effective masses", "method": {"name": "r²SCAN without spin–orbit coupling or phonons, as the bare bands' conductivity masses, averaged over each edge's carriers at 300 K", "program": "The DFT code and BoltzTraP2 26.3.1", "known_error": "We have no test on the edges of a gap that may lie between d levels, whose masses depend strongly on the functional."}, "notes": ["A carrier's mass is the harmonic mean over directions.", "The distance to the next band is the least at one k-point, among the states within 0.1 eV of the edge.", "Values are capped at 50 mₑ. A heavier mass is only rough, and the interpolation's noise can make it far too light.", "Coordinates of k are in the reciprocal axes of the conventional cell.", "The remaining notes are on the crystal's structure and ground state.", "In our tests on oxides and fluorides of Cu or Ag that is beyond divalent, the gap in r²SCAN was typically 45 to 65% narrower than HSE06's, which may itself be too wide."], "caution": "Some of these results are doubtful; see the notes after them.", "structure": {"cell": {"a": 5.754, "b": 12.448, "c": 5.754}, "sites": [["Li", "2a", 0, 0, 0], ["Ag", "2c", 0.5, 0, 0.5], ["La", "4i", 0, 0.3513, 0], ["La", "4j", 0, 0.149, 0.5], ["O", "8m", 0.25, 0.25, 0.2496], ["O", "8o", 0.2529, 0, 0.253]], "relaxed_in": "r²SCAN", "starting_structure": "a calculated one, made by putting other elements into a structure from the Materials Project or the Crystallography Open Database and relaxing it with the learned potential PET-OMat"}, "values": {"electron_mass_mₑ": 1.2, "electron_masses_by_direction_mₑ": {"along a": 0.81, "along c": 0.82, "along b": "over 50"}, "electron_density_of_states_mass_mₑ": 3.1, "effective_density_of_conduction_states_at_300_K_per_cm3": 1.4e+20, "conduction_bottom_at": "zone-boundary point k = (0.5, 0.5, 0.5)", "distance_to_the_next_conduction_band_eV": 3.63, "hole_mass_mₑ": 2.2, "hole_masses_by_direction_mₑ": {"along a": 1.9, "along c": 2.0, "along b": 3.1}, "hole_density_of_states_mass_mₑ": 5.0, "effective_density_of_valence_states_at_300_K_per_cm3": 2.8e+20, "valence_top_at": "zone-boundary point k = (0, 0, 0.5)", "distance_to_the_next_valence_band_eV": 0.0}, "ground_state": {"method": "r²SCAN", "program": "dft", "energy_above_hull_meV_per_atom": 0, "magnetic_order": "none"}, "notes_on_the_results": {"notes": ["Electrons, whose edge lies at the zone-boundary point k = (0.5, 0.5, 0.5): 0.81 mₑ along a, 0.82 along c and 440 along b, with a harmonic mean of 1.22. Their density-of-states mass, with all bands and valleys, is 3.07 mₑ. At the edge's own wavevector, the next band lies 3.82 eV higher. Among the states within 0.1 eV of the edge, that vertical distance falls to about 3.63 eV.", "The gap of these bands, 1.13 eV, is well under HSE06's with spin–orbit coupling, 2.16, so their edges may be other states than the real ones, or have other shapes."]}, "run_times": {"this_property": ["r²SCAN single point with band energies, 2 runs (14 atoms, 48 k-points): 16 s (bands at 2 k-points) and 26 s (bands at 60 k-points) on 4 vCPUs (Intel Xeon).", "r²SCAN single point with band energies, 4 runs (14 atoms, 48 k-points): from 9 s (bands at 288 k-points) to 27 s (bands at 320 k-points) on 16 vCPUs, summing to 67 s.", "BoltzTraP2, band interpolation and Boltzmann transport (14 atoms, 6 bands, 567 irreducible k-points): 4 s on 4 vCPUs (AMD EPYC).", "Together these used 21 vCPU-minutes."]}}